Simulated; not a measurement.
{"formula": "YZnAsO", "space_group": "P4/nmm", "property": "surface energy and band edges", "of": {"face": "(1 0 1)", "termination": "Y, with ZnO at 0.44 Å beneath it as cut"}, "method": {"name": "r²SCAN on a slab, with HSE06 for the band edges that are marked so", "program": "dft", "known_error": "In our tests on ten faces, ionisation energies were on average 0.4 eV off in HSE06 and 0.8 in r²SCAN, and up to 1.1 and 1.7 too low (MgO), and seven faces' affinities 0.3 and 0.4 eV off on average, and up to 0.9 and 1.2; the surface energy is untested."}, "notes": ["The band edges are the crystal's own, and leave out the face's states in the gap.", "The cut breaks 10.5 Y–As (3.29 Å), 5.2 Y–O (2.25 Å), 5.2 Zn–As (2.54 Å) and 5.2 Zn–Zn (2.78 Å) bonds per nm², for the two new faces together.", "The Zn–Zn pairs were taken for bonds by their distances alone. Here those atoms are at most weakly bonded to each other, so those pairs are better read as contacts.", "The slab is bare and stoichiometric. A learned potential (PET-OMat) chose its cut and starting positions, from which r²SCAN relaxed it, with its middle held. A reconstruction may have been missed.", "The remaining notes are on the crystal's structure and ground state.", "The gap in r²SCAN is typically 20 to 30% too narrow, by our tests."], "structure": {"origin_choice": 2, "cell": {"a": 3.938, "c": 8.88}, "sites": [["Y", "2c", 0.25, 0.25, 0.3783], ["Zn", "2a", 0.75, 0.25, 0], ["As", "2c", 0.25, 0.25, 0.8197], ["O", "2b", 0.75, 0.25, 0.5]], "relaxed_in": "r²SCAN", "starting_structure": "a calculated one from the Materials Project", "slab": {"atoms": 40, "thickness_A": 18.0, "surface_cell": {"a": 3.94, "b": 9.71, "gamma": 90.0}}}, "values": {"surface_energy_J_per_m2": 0.93, "ionisation_energy_eV": 3.15, "electron_affinity_eV": 1.54, "ionisation_energy_hse06_eV": 3.29, "electron_affinity_hse06_eV": 1.5, "gap_at_face_eV": 1.36, "filled_surface_states_above_valence_top_eV": 0.15, "empty_surface_states_below_conduction_bottom_eV": 0.11, "tensile_surface_stress_averaged_over_directions_N_per_m": 0.6, "outer_atoms_move_out_from_slab_middle_A": {"Y": -0.25}}, "ground_state": {"method": "r²SCAN", "program": "dft", "energy_above_hull_meV_per_atom": 0, "magnetic_order": "none"}, "notes_on_the_results": {"notes": ["Another cut of this face gives 0.96 J/m²."]}, "run_times": {"this_property": ["The learned potential PET-OMat, first guess at the structure, which DFT may not use (8 atoms): 8 s on 4 vCPUs (AMD EPYC).", "The learned potential PET-OMat, screening and relaxations of candidate slabs, 3 runs (at most 128 atoms): from 30 s (1 face) to 3.7 min (12 faces) on 16 vCPUs (AMD EPYC), summing to 4.9 min.", "r²SCAN relaxation in a fixed cell, 9 runs (cell with vacuum): from 14 s (24 atoms, 10 k-points, 5 steps) to 60 s (48 atoms, 49 k-points, 4 steps) on 16 vCPUs (AMD EPYC), summing to 4.2 min.", "r²SCAN single point, 12 runs: from 7 s (8 atoms, 108 k-points) to 51 s (32 atoms, 12 k-points, cell with vacuum) on 4 vCPUs (AMD EPYC), summing to 5.8 min.", "r²SCAN single point, 7 runs: from 14 s (16 atoms, 800 k-points) to 73 s (48 atoms, 100 k-points, cell with vacuum) on 16 vCPUs (AMD EPYC), summing to 3.8 min.", "r²SCAN single point with band energies, 3 runs (bands at 21 k-points, cell with vacuum): from 32 s (40 atoms, 18 k-points) to 45 s (48 atoms, 12 k-points) on 16 vCPUs (AMD EPYC), summing to 1.9 min.", "r²SCAN single point with band energies (8 atoms, 64 k-points, bands at 1 k-point): 5 s on 4 vCPUs (AMD EPYC).", "HSE06 single point with band energies (8 atoms, 64 k-points, bands at 1 k-point): 16 s on 16 vCPUs (AMD EPYC).", "HSE06 single point, 4 runs (cell with vacuum): from 6.5 min (24 atoms, 8 k-points) to 20 min (32 atoms, 8 k-points) on 16 vCPUs (AMD EPYC), summing to 52 min.", "Together these used 18 vCPU-hours.", "These runs were for 5 cuts of its faces together."]}}